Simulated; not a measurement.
{"material": "amorphous Ti₇₁La₁₇Hf₁₂ oxide", "family": "amorphous high-κ oxides", "design": {"base": "Ti", "second": "La", "second_percent": 17, "third": "Hf", "third_percent": 12, "fourth": null, "fourth_percent": 0, "nitrogen": 0}, "nominal_atomic_percent": {"Hf": 4.12, "La": 5.83, "O": 65.69, "Ti": 24.36}, "method": "One cell of this glass, which learned potentials quenched from the melt and DFT then relaxed. One cell's values scatter about the glass's. Springs kept the hot anions from pairing. So fast a quench leaves more disorder than a real glass has, and the composition may really crystallise or unmix. VASP then calculated the cells in r²SCAN+rVV10 at one k-point, without spin. A cell counts as relaxed if no force is over 0.15 eV/Å. A learned potential proposes how the ions follow a strain or a field, and directions in which it slides are pinned. That can leave one cell's modulus a fifth too high. The moduli are Voigt's averages, an upper bound. Neighbours are counted within 1.32 times the cation's usual distance to its three nearest anions, and their means are over the cations. The mean bond length averages each kind of bond's median. The formation energy is from the elements' crystals and molecules, whose runs had their own cutoff and k-meshes, with no correction. The electrons' responses are plain r²SCAN's. The spectrum is of independent electrons on a finer mesh, with the empty bands raised by HSE06's shift. Tauc's line is fitted where α is 30,000 to 200,000 per cm, and no gap is given where it ends well below the cells' lowest transitions. The index is at 633 nm, from ε∞ in a finite field, with that spectrum's dispersion.", "check_against_measurements": {"summary": "Against measurements on dense films and bulk glasses of oxides and oxynitrides, this method's mean error, and its root-mean-square error in a change, were: density 1% low and 5% (45 cases); Young's modulus 18% low and 21% (29 cases); index 1% high and 3% (34 cases); dielectric constant κ 3% low and 37% (76 cases); Tauc gap 13% low and 23% (31 cases, and 1 with no value). Over amorphous materials of all sorts, they were 1% high and 2% for 50 bond lengths, and 1% high and 13% for 53 coordination numbers. No formation energy or thermal conductivity was compared.", "properties": {"density": {"bar": "met", "least_change_taken_as_resolved": "12%"}, "Young's modulus": {"bar": "missed, with an error in a change of 21% (23% among films), against a bar of 11% and 64% for predicting no change", "least_change_taken_as_resolved": "26%"}, "refractive index": {"bar": "missed, with an error in a change of 4.1% among films, against a bar of 3.5% and 19% for predicting no change", "least_change_taken_as_resolved": "7%"}, "dielectric constant κ": {"bar": "missed, with an error in a change of 37% (45% among films), against a bar of 15% and 90% for predicting no change", "least_change_taken_as_resolved": "57%"}, "Tauc gap": {"bar": "missed, with an error in a change of 23%, against a bar of 9% and 39% for predicting no change", "least_change_taken_as_resolved": "26%"}, "mean bond length": {"bar": "missed, with an error in a change of 2.7% among films, against a bar of 2% and 22% for predicting no change", "least_change_taken_as_resolved": "4%"}, "mean coordination number": {"bar": "missed, with an error in a change of 13% (15% among films), against a bar of 10% and 69% for predicting no change", "least_change_taken_as_resolved": "17%"}}}, "atoms_in_the_cell": {"Hf": 4, "La": 6, "O": 67, "Ti": 25}, "density_g_per_cm3": 5.06, "youngs_modulus_gpa": 121.99, "mean_coordination": 6.086, "mean_bond_length_angstrom": 2.09, "formation_energy_ev_per_atom": -3.46, "bulk_modulus_gpa": 116.471, "shear_modulus_gpa": 46.019, "failures": [], "structure_from_the_learned_potential": {"cubic_cell_side_angstrom": 10.789, "positions_angstrom": {"Hf": [[9.933, 5.317, 3.246], [9.525, 0.209, 0.3], [3.536, 1.822, 6.917], [8.285, 2.803, 2.019]], "La": [[6.206, 2.497, 9.162], [2.406, 3.681, 4.098], [8.875, 5.691, 7.719], [2.466, 7.27, 1.135], [4.522, 9.02, 8.304], [8.046, 3.189, 5.418]], "O": [[1.215, 9.216, 2.387], [9.449, 3.289, 3.582], [4.074, 5.554, 1.778], [2.68, 6.358, 3.592], [4.871, 0.197, 10.135], [10.497, 2.02, 8.644], [0.855, 4.214, 2.43], [9.071, 7.37, 3.493], [3.384, 10.157, 4.135], [8.347, 5.435, 4.686], [0.746, 0.417, 0.107], [4.42, 6.499, 7.82], [2.27, 9.795, 9.227], [4.371, 2.971, 2.31], [9.98, 1.521, 6.171], [9.932, 2.152, 0.968], [9.285, 10.051, 3.943], [5.48, 6.981, 5.121], [9.457, 6.014, 10.07], [2.726, 5.511, 6.168], [1.669, 1.688, 2.721], [9.981, 4.042, 6.694], [6.82, 0.829, 4.698], [9.585, 9.196, 1.286], [7.619, 1.822, 7.342], [8.445, 10.343, 6.73], [0.613, 8.048, 10.349], [2.501, 2.312, 0.401], [9.707, 10.087, 9.088], [2.611, 1.874, 8.78], [0.846, 3.982, 10.638], [1.005, 0.063, 4.574], [0.046, 6.801, 1.857], [7.92, 7.222, 0.662], [3.219, 8.176, 5.616], [6.793, 2.993, 3.406], [6.768, 3.382, 0.697], [0.448, 9.857, 6.857], [1.568, 4.28, 8.129], [7.672, 4.389, 9.229], [8.17, 1.128, 9.794], [6.788, 8.874, 4.022], [1.717, 7.56, 7.792], [4.187, 1.992, 4.927], [6.705, 4.901, 6.688], [5.492, 0.329, 2.547], [5.302, 0.91, 7.513], [6.923, 8.734, 8.699], [3.046, 10.592, 6.827], [6.67, 9.322, 1.403], [0.653, 8.259, 4.745], [1.785, 2.492, 6.064], [4.522, 8.058, 2.872], [4.373, 3.668, 10.233], [3.141, 10.516, 1.226], [4.646, 8.314, 0.209], [2.727, 5.689, 9.874], [5.595, 9.54, 6.177], [6.461, 6.36, 2.81], [8.17, 0.719, 1.884], [6.015, 5.807, 0.208], [4.458, 3.61, 7.346], [0.466, 5.504, 4.749], [9.872, 7.776, 8.182], [8.014, 7.619, 6.328], [4.674, 4.657, 4.598], [8.796, 4.746, 1.558]], "Ti": [[9.11, 0.987, 8.183], [9.883, 7.427, 0.435], [7.181, 10.301, 2.947], [2.619, 6.006, 8.051], [1.77, 6.733, 5.087], [8.404, 8.809, 7.805], [2.411, 0.601, 10.303], [2.136, 10.722, 2.869], [10.319, 8.704, 3.176], [4.978, 5.191, 6.488], [0.669, 8.876, 8.665], [0.861, 2.79, 1.278], [0.479, 2.985, 7.272], [6.622, 0.254, 6.378], [2.08, 9.686, 5.657], [10.216, 10.682, 5.521], [4.7, 6.112, 3.499], [7.846, 5.265, 0.027], [5.284, 1.97, 3.495], [6.208, 7.396, 1.255], [4.771, 8.762, 4.587], [7.509, 7.071, 4.65], [4.938, 10.075, 0.848], [2.378, 3.712, 9.81], [5.061, 4.188, 0.961]]}}, "structure_relaxed_by_dft": {"cubic_cell_side_angstrom": 10.779, "positions_angstrom": {"Hf": [[9.931, 5.308, 3.236], [9.546, 0.213, 0.306], [3.527, 1.811, 6.908], [8.274, 2.801, 2.013]], "La": [[6.2, 2.483, 9.155], [2.386, 3.673, 4.091], [8.856, 5.684, 7.714], [2.457, 7.28, 1.148], [4.502, 9.008, 8.29], [8.049, 3.166, 5.405]], "O": [[1.228, 9.186, 2.393], [9.45, 3.271, 3.566], [4.07, 5.554, 1.78], [2.688, 6.372, 3.597], [4.804, 0.218, 10.134], [10.49, 2.021, 8.648], [0.852, 4.217, 2.398], [9.059, 7.35, 3.496], [3.384, 10.131, 4.119], [8.349, 5.413, 4.679], [0.779, 0.424, 0.17], [4.418, 6.502, 7.826], [2.259, 9.802, 9.233], [4.363, 2.968, 2.308], [9.976, 1.52, 6.169], [9.909, 2.164, 0.944], [9.266, 10.029, 3.932], [5.46, 6.971, 5.12], [9.44, 6.013, 10.054], [2.735, 5.519, 6.17], [1.668, 1.696, 2.719], [9.978, 4.046, 6.682], [6.823, 0.809, 4.7], [9.585, 9.192, 1.305], [7.618, 1.806, 7.336], [8.451, 10.332, 6.711], [0.606, 8.037, 10.34], [2.517, 2.329, 0.407], [9.754, 10.096, 9.099], [2.614, 1.873, 8.777], [0.819, 3.954, 10.598], [0.995, 0.052, 4.547], [0.034, 6.808, 1.865], [7.908, 7.216, 0.676], [3.22, 8.173, 5.605], [6.786, 2.979, 3.404], [6.76, 3.385, 0.691], [0.444, 9.859, 6.845], [1.584, 4.273, 8.109], [7.646, 4.39, 9.22], [8.167, 1.111, 9.792], [6.796, 8.846, 4.001], [1.733, 7.574, 7.791], [4.175, 1.974, 4.929], [6.701, 4.894, 6.666], [5.507, 0.331, 2.542], [5.29, 0.899, 7.508], [6.9, 8.825, 8.665], [3.033, 10.581, 6.816], [6.671, 9.323, 1.394], [0.649, 8.241, 4.757], [1.783, 2.488, 6.055], [4.559, 8.055, 2.832], [4.372, 3.679, 10.214], [3.149, 10.501, 1.246], [4.65, 8.313, 0.199], [2.693, 5.695, 9.88], [5.582, 9.531, 6.143], [6.452, 6.331, 2.822], [8.185, 0.714, 1.885], [6.004, 5.812, 0.215], [4.446, 3.606, 7.337], [0.485, 5.481, 4.733], [9.855, 7.777, 8.174], [7.972, 7.593, 6.32], [4.664, 4.642, 4.599], [8.786, 4.751, 1.564]], "Ti": [[9.11, 0.979, 8.196], [9.858, 7.413, 0.43], [7.214, 10.294, 2.96], [2.621, 6.01, 8.055], [1.765, 6.723, 5.101], [8.378, 8.78, 7.744], [2.456, 0.608, 10.313], [2.127, 10.715, 2.867], [10.309, 8.676, 3.16], [4.971, 5.185, 6.487], [0.659, 8.89, 8.673], [0.852, 2.78, 1.259], [0.479, 2.982, 7.266], [6.622, 0.247, 6.387], [2.07, 9.673, 5.644], [10.202, 10.676, 5.51], [4.675, 6.099, 3.506], [7.828, 5.265, 0.031], [5.269, 1.962, 3.489], [6.178, 7.409, 1.274], [4.765, 8.755, 4.582], [7.482, 7.026, 4.614], [4.937, 10.071, 0.858], [2.376, 3.711, 9.798], [5.056, 4.191, 0.959]]}}, "run_times": ["melt and quench on the learned potential PET-MAD-S 1.6 (with VASP's single points, to correct its pressure), 6 runs (99 to 102 atoms): 6,630 to 6,912 s each on 4 vCPUs (AMD EPYC).", "r²SCAN+rVV10 relaxation in VASP, 6 runs (99 to 102 atoms): 363 to 820 s each on 16 vCPUs (AMD EPYC, Intel Xeon).", "r²SCAN response to a field in VASP, 4 runs (99 to 102 atoms): 2,163 to 3,862 s each on 16 vCPUs (AMD EPYC).", "r²SCAN response to a field in VASP (again, by damped steps, as the Born charges had missed their sum rule) (99 atoms): 2,933 s on 16 vCPUs (AMD EPYC).", "r²SCAN+rVV10 force constants in VASP, 4 runs (99 to 102 atoms): 861 to 1,384 s each on 16 vCPUs (AMD EPYC, Intel Xeon).", "r²SCAN+rVV10 elastic constants in VASP, 6 runs (99 to 102 atoms): 1,147 to 2,118 s each on 16 vCPUs (AMD EPYC, Intel Xeon).", "HSE06 levels in VASP, 4 runs (99 to 102 atoms): 240 to 714 s each on 16 vCPUs (AMD EPYC, Intel Xeon).", "r²SCAN optical spectrum in VASP, 4 runs (99 to 102 atoms): 743 to 1,275 s each on 16 vCPUs (AMD EPYC, Intel Xeon)."]}